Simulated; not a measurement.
{"series": "CH₄ through sheets with a six-atom hole (one ring) whose 6 rim atoms each carry one H", "what_changes": "the sheet", "about": "These values are gathered from the members' own records, and the series may have further members that aren't given here. A pair of members is compared in the methods that have both. The methods disagree on it if two put it in opposite orders, each by more than any stated margin, and it's otherwise too close to tell if one is within that margin. Signs are counted likewise. A percentage is null where the mean size is within the margin. Agreement between methods doesn't show that they're right.", "quantities": [{"quantity": "the highest saddle on the lowest way through that was found, over the free gas and the empty sheet (negative where it's no barrier to a molecule that comes from the gas), in eV", "methods_and_checks": ["Plane-wave PAW DFT in VASP 6.6.1, on a neutral, free-standing sheet. r²SCAN+rVV10 (in TaS₂ and NbS₂, rev-vdW-DF2) relaxed the minima and paths, which the learned potential PET-MAD-S 1.6 proposed, and the other functionals are single points at its structures. Energies are static, with no zero-point terms. This kind missed four of its five marks against measurements, in r²SCAN+rVV10, one of them only for want of two rates. The barriers out of bilayer silica's cage for Ar, Kr and Xe are 1% under, 11% over and 22% over those that we infer from release temperatures on Ru (Zhong et al., Adv. Funct. Mater. 29, 1806583), so their rise from Ar to Xe is 57% too steep. Ten wells on graphene are 19% deeper in all than values scaled from graphite's, and neon's twice as deep. Three wells' heights are within 4%. Of twelve measured limits on rates through perfect sheets, ten are met, and for two we have no rate. We found no measured barrier for a known vacancy, boundary or hole, so those are unchecked. The search can miss a lower path or minimum. Eight random cases were searched again, harder and from another seed: seven gave the same within 2 meV, and one a top 16% higher. In cells 1.8 times as large, three cases on graphene and h-BN had tops and wells within 7%. The other functionals are at the main one's lattice constant, so part of their spread is strain. In graphene and h-BN, RPBE gains about 0.8 eV for each Å by which the sheet's bonds lengthen in all, which can be most of a low barrier, and rev-vdW-DF2 a third of that. On the chalcogenides that turns the relaxations' noise into up to 0.01 eV, or all of helium's well. "], "members": [{"member": "graphene", "r²SCAN+rVV10": 2.75, "HSE06+D3(BJ)": 2.82, "rev-vdW-DF2": 2.7, "RPBE+D3(0)": 2.57}, {"member": "monolayer h-BN", "note": "At the top the sheet's bonds are 0.49 Å longer in all than when it is empty. By a fit across our cases, that alone lowers RPBE+D3(0)'s value by about 0.4 eV, as the sheet isn't at its own lattice constant, so the spread here isn't that of the fully relaxed methods.", "r²SCAN+rVV10": 1.94, "HSE06+D3(BJ)": 2.06, "rev-vdW-DF2": 1.86, "RPBE+D3(0)": 1.68}], "agreement": {"margin": 0.05, "all methods": {"on_each_member's_sign": {"agree": 2, "disagree": 0}, "on_each_pair's_order": {"agree": 1, "disagree": 0}}, "HSE06+D3(BJ) against r²SCAN+rVV10": {"on_each_member's_sign": {"agree": 2, "disagree": 0}, "on_each_pair's_order": {"agree": 1, "disagree": 0}, "mean_difference": 0.095, "mean_absolute_difference_as_percent_of_the_mean_size": 4.1, "mean_absolute_difference_in_changes_between_members_as_percent_of_their_mean_size": 6.2}, "rev-vdW-DF2 against r²SCAN+rVV10": {"on_each_member's_sign": {"agree": 2, "disagree": 0}, "on_each_pair's_order": {"agree": 1, "disagree": 0}, "mean_difference": -0.065, "mean_absolute_difference_as_percent_of_the_mean_size": 2.8, "mean_absolute_difference_in_changes_between_members_as_percent_of_their_mean_size": 3.7}, "RPBE+D3(0) against r²SCAN+rVV10": {"on_each_member's_sign": {"agree": 2, "disagree": 0}, "on_each_pair's_order": {"agree": 1, "disagree": 0}, "mean_difference": -0.22, "mean_absolute_difference_as_percent_of_the_mean_size": 9.4, "mean_absolute_difference_in_changes_between_members_as_percent_of_their_mean_size": 9.9}}}, {"quantity": "the lowest unbonded minimum that was found at the opening before any hump of the way through, from above, over the free gas and the empty sheet (negative where it binds), in eV", "methods_and_checks": ["Plane-wave PAW DFT in VASP 6.6.1, on a neutral, free-standing sheet. r²SCAN+rVV10 (in TaS₂ and NbS₂, rev-vdW-DF2) relaxed the minima and paths, which the learned potential PET-MAD-S 1.6 proposed, and the other functionals are single points at its structures. Energies are static, with no zero-point terms. This kind missed four of its five marks against measurements, in r²SCAN+rVV10, one of them only for want of two rates. The barriers out of bilayer silica's cage for Ar, Kr and Xe are 1% under, 11% over and 22% over those that we infer from release temperatures on Ru (Zhong et al., Adv. Funct. Mater. 29, 1806583), so their rise from Ar to Xe is 57% too steep. Ten wells on graphene are 19% deeper in all than values scaled from graphite's, and neon's twice as deep. Three wells' heights are within 4%. Of twelve measured limits on rates through perfect sheets, ten are met, and for two we have no rate. We found no measured barrier for a known vacancy, boundary or hole, so those are unchecked. The search can miss a lower path or minimum. Eight random cases were searched again, harder and from another seed: seven gave the same within 2 meV, and one a top 16% higher. In cells 1.8 times as large, three cases on graphene and h-BN had tops and wells within 7%. The other functionals are at the main one's lattice constant, so part of their spread is strain. In graphene and h-BN, RPBE gains about 0.8 eV for each Å by which the sheet's bonds lengthen in all, which can be most of a low barrier, and rev-vdW-DF2 a third of that. On the chalcogenides that turns the relaxations' noise into up to 0.01 eV, or all of helium's well. "], "members": [{"member": "graphene", "r²SCAN+rVV10": -0.173, "HSE06+D3(BJ)": -0.174, "rev-vdW-DF2": -0.155, "RPBE+D3(0)": -0.186}, {"member": "monolayer h-BN", "r²SCAN+rVV10": -0.133, "HSE06+D3(BJ)": -0.13, "rev-vdW-DF2": -0.124, "RPBE+D3(0)": -0.145}], "agreement": {"margin": 0.02, "all methods": {"on_each_member's_sign": {"agree": 2, "disagree": 0}, "on_each_pair's_order": {"agree": 1, "disagree": 0}}, "HSE06+D3(BJ) against r²SCAN+rVV10": {"on_each_member's_sign": {"agree": 2, "disagree": 0}, "on_each_pair's_order": {"agree": 1, "disagree": 0}, "mean_difference": 0.001, "mean_absolute_difference_as_percent_of_the_mean_size": 1.3, "mean_absolute_difference_in_changes_between_members_as_percent_of_their_mean_size": 10.0}, "rev-vdW-DF2 against r²SCAN+rVV10": {"on_each_member's_sign": {"agree": 2, "disagree": 0}, "on_each_pair's_order": {"agree": 1, "disagree": 0}, "mean_difference": 0.0135, "mean_absolute_difference_as_percent_of_the_mean_size": 8.8, "mean_absolute_difference_in_changes_between_members_as_percent_of_their_mean_size": 22.5}, "RPBE+D3(0) against r²SCAN+rVV10": {"on_each_member's_sign": {"agree": 2, "disagree": 0}, "on_each_pair's_order": {"agree": 1, "disagree": 0}, "mean_difference": -0.0125, "mean_absolute_difference_as_percent_of_the_mean_size": 8.2, "mean_absolute_difference_in_changes_between_members_as_percent_of_their_mean_size": 2.5}}}]}